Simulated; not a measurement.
{"formula": "Ti2NbMo2", "space_group": "R-3m", "property": "magnetic ground state among collinear orders", "method": {"name": "r²SCAN", "program": "dft", "known_error": "On metals with no moment on V to Ni or in an f shell in our tests, it told rightly whether a magnet has a net moment or is an antiferromagnet in 4 of 7, gave moments to 7 of 18 that have no magnetic order, and made weak magnets' moments several times too large. Its competing phases and elements may have used one too. Put on one zero, their energies agreed within 0.13 meV per atom in nine of ten, but about one magnetic run in fifty ended in another state."}, "notes": ["The moments are spins alone, and a site's is that within a sphere whose radius is about 0.4 of its atom's shortest bond."], "caution": "Some of these results are doubtful; see the notes after them.", "values": {"magnetic_order": "ferromagnetic", "kind_of_order_is_decided_in_this_method": false, "net_moment_μB_per_formula_unit": 0.3, "magnetisation_T": 0.043, "site_moments_μB": {"Ti": 0.13}, "spin_polarisation_at_fermi_level_percent": -2, "list_of_orders": [{"order": "parallel spins", "energy_meV_per_magnetic_atom": -1.8}, {"order": "no moments", "energy_meV_per_magnetic_atom": 0}]}, "structure": {"cell": {"a": 4.509, "c": 13.996}, "sites": [["Ti", "6c", 0, 0, 0.2096], ["Nb", "3a", 0, 0, 0], ["Mo", "6c", 0, 0, 0.407]], "relaxed_in": "r²SCAN", "starting_structure": "a calculated one from the Open Quantum Materials Database"}, "ground_state": {"method": "r²SCAN", "program": "dft", "energy_above_hull_meV_per_atom": 0}, "notes_on_the_results": {"notes": ["By their coarse meshes of k-points, the list's energies can be several meV off.", "The polarisation is averaged over about 0.1 eV, and is negative since it favours the minority spin.", "The magnetic order is undecided, since the lowest states are too close to rank with confidence. One of them has no moments, and the values are for another. DFT often gives a metal weak moments that the real one lacks, so this one's may not be real.", "This is the lowest state found from nine collinear starts. The list's distances and energies, per Ti, are from rougher runs with fewer k-points, on the structure relaxed from parallel spins. With the two compared states relaxed and with the full k-points, the best other state lies 0.6 meV per Ti higher."]}}